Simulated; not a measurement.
{"formula": "Na2Ba6Ru2V2O17", "space_group": "P6_3/mmc", "property": "Mössbauer parameters", "of": {"nucleus": "99Ru"}, "method": {"name": "r²SCAN", "program": "dft", "known_error": "In our tests its isomer shifts missed 11 measured ones by 0.06 mm/s on average, of a range of 1.9."}, "notes": ["The parameters are for atoms at rest. Velocities are for the γ ray of 89.4 keV. The coupling is eQVzz, for the excited level's tabulated quadrupole moment Q of +231 mb (Stone, IAEA, INDC(NDS)-0833, 2021).", "The hyperfine field rests on the calculated magnetic order, leaves out its orbital and dipolar parts, which can be as large, and isn't given as a value. In our tests on two oxides, with parallel spins, it was 0.9 and 2.9 times the measured one.", "The isomer shift is against Ru metal, from the density at the nucleus by a straight line that is fitted to the measured shifts of 11 sites. Four of those are complex ions, which we calculated in salts of our own choice. We haven't compared this nucleus's calculated couplings with measured ones.", "The gradients are those of the magnetic state, whose order, uneven filling of the orbitals or slight distortion can give a site a gradient or an asymmetry that the structure's symmetry forbids.", "The gradient at Ru depends on how its open d shell is filled, which spin–orbit coupling, left out here, can change. In our tests on four salts of Fe with nearly degenerate d orbitals, the splittings were mostly 1.6 to 3 times too large.", "The remaining notes are on the crystal's structure and ground state.", "r²SCAN can choose the wrong magnetic order, or give one to a crystal that really has none."], "caution": "The crystal's structure or ground state is in some doubt; see the notes after the results.", "structure": {"cell": {"a": 5.848, "c": 29.7}, "sites": [["Na", "4e", 0, 0, 0.1244], ["Ba", "2a", 0, 0, 0], ["Ba", "2b", 0, 0, 0.25], ["Ba", "4f", "1/3", "2/3", 0.0929], ["Ba", "4f", "1/3", "2/3", 0.6793], ["Ru", "4f", "1/3", "2/3", 0.2047], ["V", "4f", "1/3", "2/3", 0.5524], ["O", "4f", "1/3", "2/3", 0.0046], ["O", "6h", 0.4874, 0.9748, 0.25], ["O", "12k", 0.1753, 0.3506, 0.5731], ["O", "12k", 0.1776, 0.3552, 0.1704]], "relaxed_in": "r²SCAN", "starting_structure": "a calculated one from the Materials Project"}, "values": {"sites": {"Ru": {"isomer_shift_mm_per_s": 0.09, "quadrupole_coupling_mm_per_s": -0.11, "Vzz_1e21_V_per_m2": -1.39, "asymmetry": 0.04, "Vzz_axis": "along c", "contact_hyperfine_field_T": null}}}, "ground_state": {"method": "r²SCAN", "program": "dft", "energy_above_hull_meV_per_atom": 0, "magnetic_order": "antiferromagnetic"}, "notes_on_the_results": {"notes": ["At Ru the calculation gives a contact hyperfine field of size 46.6 T.", "By Löwdin's projections, Ru's d orbitals hold 6.04 electrons, and dxy + dx²−y² − (dxz + dyz)/2 − dz² is −0.01, with z along the axis of Vzz. These counts move charge from anions to cations, so they compare only between sites with like neighbours, and to about 0.03 electron. A positive imbalance makes Vzz more positive, but uneven p orbitals, which aren't counted, often outweigh it.", "The remaining notes are on the crystal's structure and ground state.", "Without a U, the gap in r²SCAN of a compound with moments on an open d shell can be several times too narrow.", "The ground state leaves out spin–orbit coupling, which is strong on Ru, and can change or remove the moments, and with them the order and any gap."]}, "run_times": {"this_property": ["r²SCAN single point with electric field gradients (116 atoms, 24 k-points, spin-polarised): 5.7 min on 16 vCPUs (AMD EPYC).", "r²SCAN single point (116 atoms, 24 k-points, spin-polarised): 9.4 min on 16 vCPUs (AMD EPYC).", "Together these used 4.0 vCPU-hours."]}}